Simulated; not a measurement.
{"material": "amorphous Co₅₈P₂₅B₁₂Fe₅", "nominal_atomic_percent": {"B": 12.0, "Co": 58.0, "Fe": 5.0, "P": 25.0}, "how_its_cells_were_made": "The learned potential PET-OMat-S 1.0 cooled 4 melts of about 100 atoms (starting temperature 2300 to 2400 K) at 64 to 67 K/ps, with its pressure corrected to DFT's, to 45% of their starting temperature, and then to 300 K in a few ps. VASP, in r²SCAN at one k-point, with collinear spin from a ferromagnetic start, then relaxed each glass's atoms and volume at 0 K. So fast a quench leaves more disorder than a real glass has, and the composition may really crystallise or unmix.", "cell": "Number 4 of 4. One cell's values scatter about the glass's.", "atoms_in_the_cell": {"B": 12, "Co": 59, "Fe": 5, "P": 25}, "structure": {"method": "A learned potential's quench, relaxed in r²SCAN by VASP.", "cubic_cell_side_angstrom": 10.156, "positions_angstrom": {"B": [[2.69, 7.92, 6.29], [1.25, 8.23, 0.08], [2.07, 5.46, 0.55], [0.86, 9.37, 1.54], [3.58, 3.77, 3.02], [1.02, 8.58, 6.82], [0.39, 7.59, 4.13], [2.09, 5.05, 3.58], [2.91, 7.87, 2.55], [3.99, 9.08, 5.74], [3.05, 6.26, 6.09], [9.13, 6.88, 5.13]], "Co": [[1.0, 7.22, 2.04], [0.88, 6.68, 6.3], [0.93, 2.66, 0.33], [6.01, 2.8, 7.62], [6.58, 0.25, 9.16], [6.82, 8.37, 0.51], [5.37, 5.13, 3.2], [4.12, 1.18, 6.39], [7.37, 7.89, 5.1], [8.28, 1.6, 7.87], [0.34, 0.23, 7.53], [2.39, 4.55, 7.03], [3.04, 7.33, 0.32], [9.78, 8.93, 5.42], [9.68, 0.86, 1.29], [1.63, 3.19, 3.86], [1.5, 9.17, 3.43], [4.8, 7.28, 5.34], [8.44, 7.27, 7.11], [0.08, 8.13, 8.56], [3.82, 0.48, 9.38], [9.88, 4.69, 9.91], [3.65, 4.86, 4.82], [5.44, 6.73, 9.34], [6.7, 9.19, 2.95], [9.36, 9.43, 2.95], [0.16, 5.53, 4.06], [7.82, 5.45, 3.99], [7.82, 9.6, 6.94], [6.32, 4.48, 5.63], [3.02, 9.55, 1.39], [1.27, 0.11, 9.88], [5.74, 2.99, 1.76], [3.12, 5.82, 2.2], [3.33, 3.63, 0.81], [7.72, 1.44, 2.94], [9.37, 8.47, 0.72], [0.87, 4.67, 1.92], [8.43, 3.95, 1.94], [3.6, 1.76, 2.65], [5.44, 0.38, 1.25], [5.02, 2.83, 4.3], [1.56, 6.19, 8.94], [6.96, 6.03, 1.4], [3.91, 9.37, 3.68], [0.12, 1.13, 4.01], [1.5, 2.06, 6.11], [7.12, 5.26, 7.88], [9.09, 3.27, 4.37], [8.29, 6.61, 9.6], [9.09, 5.05, 6.2], [2.33, 6.95, 4.25], [3.58, 2.77, 8.36], [2.22, 9.82, 5.85], [5.02, 8.85, 7.56], [7.33, 1.73, 5.52], [8.69, 7.32, 3.02], [4.74, 5.37, 7.2], [5.76, 9.8, 5.25]], "Fe": [[2.43, 8.67, 8.36], [5.57, 4.25, 9.49], [7.58, 2.13, 0.25], [4.92, 7.63, 1.86], [0.16, 3.25, 7.9]], "P": [[6.98, 3.47, 3.64], [7.74, 10.15, 1.22], [2.29, 1.03, 4.16], [5.42, 0.87, 3.46], [9.76, 1.46, 9.34], [9.32, 6.08, 1.38], [6.32, 7.07, 3.49], [4.82, 5.39, 1.03], [4.76, 8.8, 9.93], [0.01, 2.68, 2.39], [2.65, 1.48, 0.77], [9.49, 1.32, 6.0], [7.97, 9.98, 4.58], [6.07, 0.7, 7.13], [3.49, 6.74, 8.29], [9.75, 5.86, 8.1], [2.0, 4.05, 9.19], [7.94, 3.44, 6.85], [0.81, 4.12, 5.68], [8.16, 8.69, 8.9], [4.22, 3.36, 6.33], [6.27, 7.1, 6.99], [7.7, 4.47, 10.05], [5.16, 2.11, 9.86], [2.43, 0.89, 7.78]]}}, "density": {"method": "The volume that VASP's r²SCAN gave after the learned potential's quench.", "known_error": "Against 31 measured amorphous metals it was 3% high on average, and its root-mean-square error in a change was 9%.", "g_per_cm3": 7.39}}